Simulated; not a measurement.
{"formula": "Na2In2GeSe6", "space_group": "Cc", "property": "relaxed structure and ground state", "method": {"name": "PBE", "program": "VASP 6.6.1", "in_general": "The crystal is relaxed with density functional theory in VASP, a plane-wave PAW code, using PBE, a GGA functional, with spin. DFT starts from a learned potential's guess (PET-MAD or PET-OMat) where that lies near the starting structure, and from the starting structure too where the guess goes far. A few collinear magnetic orders are tried wherever a moment survives, and the relaxation keeps the starting symmetry unless such an order lowers it. All this is at 0 K, for perfectly ordered crystals, without zero-point energy, spin–orbit coupling, a Hubbard U or long-range dispersion forces. VASP gives the energies, forces and stresses, and our own optimiser moves the atoms and the cell, with the stress corrected for the finite cutoff."}, "values": {"volume_Å3_per_atom": 30.53, "density_g_per_cm3": 4.07, "formation_energy_eV_per_atom": -0.694, "band_gap_eV": 1.4, "least_direct_gap_eV": 1.41, "magnetic_order": "none"}, "structure": {"cell": {"a": 12.838, "b": 8.413, "c": 13.115, "beta": 108.53}, "sites": [["Na", "4a", 0, 0.0744, 0], ["Na", "4a", 0.2208, 0.29, 0.679], ["In", "4a", 0.0415, 0.419, 0.3173], ["In", "4a", 0.3603, 0.0567, 0.0144], ["Ge", "4a", 0.296, 0.2204, 0.258], ["Se", "4a", 0.023, 0.2778, 0.4879], ["Se", "4a", 0.2168, -0.0011, 0.8209], ["Se", "4a", 0.2194, 0.2409, 0.0682], ["Se", "4a", 0.2541, 0.4564, 0.3409], ["Se", "4a", 0.4204, 0.1999, 0.6326], ["Se", "4a", 0.4919, 0.2263, 0.3069]], "relaxed_in": "PBE", "starting_structure": "a measured one from the Crystallography Open Database", "before_relaxation": {"space_group": "Cc", "cell": {"a": 12.707, "b": 8.116, "c": 12.76, "beta": 108.7}, "sites": [["Na", "4a", 0, 0.0736, 0], ["Na", "4a", 0.2173, 0.317, 0.6601], ["In", "4a", 0.0325, 0.4233, 0.3082], ["In", "4a", 0.3487, 0.0663, 0.0032], ["Ge", "4a", 0.2877, 0.2244, 0.2525], ["Se", "4a", 0.0147, 0.2762, 0.4789], ["Se", "4a", 0.208, 0.006, 0.8069], ["Se", "4a", 0.2128, 0.2582, 0.0606], ["Se", "4a", 0.2452, 0.4588, 0.341], ["Se", "4a", 0.4122, 0.1953, 0.6214], ["Se", "4a", 0.4817, 0.2344, 0.2987]]}}, "measured": ["Measured at an unlisted temperature: a = 12.707 Å, b = 8.116 Å, c = 12.760 Å and β = 108.70° (Zhou et al., Dalton Transactions, 2016; COD 7038848). The relaxed volume is 7.8% larger. In the measured cell, the relaxed fractional coordinates put every atom within 0.27 Å of its measured place."], "notes_on_the_results": {"notes": ["Relaxed Na₂In₂GeSe₆: space group Cc, 22 atoms in the primitive cell, 30.53 Å³ per atom, 4.07 g/cm³", "Neighbours: Na1 has 5 Se at 2.97 to 3.19 Å [distorted NaSe₅ trigonal bipyramid]. Na2 has 4 Se at 2.92 to 3.09 Å [NaSe₄, with angles of 96 to 122°]. In1 and In2 have 4 Se at 2.61 to 2.67 Å [InSe₄ tetrahedron, angles 92 to 116°]. Ge has 4 Se at 2.37 to 2.41 Å [GeSe₄ tetrahedron, angles 103 to 117°]. Se1 and Se5 have 2 In at 2.61 to 2.63 Å (99 to 102° apart) and 2 Na at 2.92 to 2.99 Å. Se2, Se3 and Se6 have 1 Ge at 2.37 to 2.39 Å, 1 In at 2.64 to 2.66 Å (Ge–Se–In 98 to 103°) and 1 Na at 3.01 to 3.09 Å. Se4 has 1 Ge at 2.41 Å, 1 In at 2.67 Å and 2 Na at 2.94 and 3.19 Å. The shortest In–Ge distance is 3.80 Å, Na–Ge 3.83 Å and In–In 3.99 Å.", "DFT ends in this structure both from the starting structure and from a learned potential's guess.", "Formation energy: −0.694 eV per atom, from bcc Na (space group Im-3m), tetragonal In (space group I4/mmm), Ge (space group Fd-3m) and trigonal Se (space group P3_121).", "Magnetism: no moments survive from a start with parallel spins.", "Band gap (PBE): 1.40 eV, indirect, from a point near k = (0, 0.17, 0) to Γ. At their nearest, the two edges' k-points lie 0.12 Å⁻¹ apart. The least direct gap is 1.41 eV, at Γ. Here k is in the reciprocal axes of the conventional cell."]}, "run_times": {"this_calculation": ["The learned potential PET-MAD, first guess at the structure, which DFT may not use (22 atoms): 12 s on 4 vCPUs (AMD EPYC).", "VASP, PBE single point, 3 runs (22 atoms): from 94 s (15 k-points, spin-polarised, light settings) to 4.2 min (36 k-points) on 32 vCPUs, summing to 7.4 min.", "The learned potential PET-OMat, finite-difference Hessian to precondition DFT's relaxation, 2 runs (22 atoms): 13 to 14 s each on 4 vCPUs (AMD EPYC).", "VASP, PBE relaxation, 2 runs (22 atoms): 3.7 min (9 k-points, 5 steps) and 3.8 min (15 k-points, 4 steps) on 32 vCPUs (AMD EPYC).", "VASP, PBE single point with band energies (22 atoms, 18 k-points, bands at 64 k-points): 7.8 min on 32 vCPUs (Intel Xeon).", "Together these used 12 vCPU-hours."]}}